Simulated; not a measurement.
{"material": "amorphous Al₅₈Si₃₅Ba₇ oxynitride with 40% N", "nominal_atomic_percent": {"Al": 24.51, "Ba": 2.96, "N": 23.1, "O": 34.65, "Si": 14.79}, "how_its_cells_were_made": "The learned potential PET-MAD-S 1.6 cooled 6 melts of about 99 atoms (starting temperature 3700 to 4300 K) at 82 to 95 K/ps, with its pressure corrected to DFT's, to 45% of their starting temperature, and then to 300 K in a few ps. VASP, in r²SCAN+rVV10 without spin, then relaxed each glass's atoms and volume at 0 K. Springs kept the hot anions from pairing. So fast a quench leaves more disorder than a real glass has, and the composition may really crystallise or unmix.", "cell": "Number 4 of 6. One cell's values scatter about the glass's.", "atoms_in_the_cell": {"Al": 26, "Ba": 3, "N": 24, "O": 36, "Si": 15}, "structure": {"method": "A learned potential's quench, last relaxed in r²SCAN+rVV10 by our DFT code.", "cubic_cell_side_angstrom": 10.758, "positions_angstrom": {"Al": [[7.76, 6.36, 5.08], [8.05, 10.09, 1.18], [0.46, 0.49, 7.93], [5.05, 4.47, 6.21], [8.47, 0.03, 8.72], [0.49, 3.96, 0.09], [4.83, 9.71, 6.05], [7.21, 8.53, 6.6], [6.57, 5.94, 8.22], [4.7, 1.74, 4.69], [0.01, 8.75, 2.47], [5.1, 6.99, 4.85], [10.53, 4.32, 5.17], [4.81, 8.14, 8.91], [7.45, 1.23, 3.53], [1.34, 1.4, 5.45], [3.46, 1.7, 7.27], [10.56, 2.5, 3.07], [10.62, 10.57, 10.54], [5.71, 4.1, 3.56], [7.68, 9.22, 3.9], [2.51, 1.54, 10.12], [9.37, 9.96, 5.8], [1.27, 3.74, 7.34], [9.35, 2.42, 6.65], [10.09, 7.14, 6.12]], "Ba": [[4.26, 9.55, 1.96], [0.65, 7.46, 9.67], [5.82, 3.13, 9.92]], "N": [[6.15, 2.42, 3.76], [7.89, 4.85, 8.87], [8.92, 1.87, 2.65], [10.49, 6.87, 2.4], [6.15, 8.55, 4.94], [8.84, 8.83, 2.32], [1.08, 7.64, 6.21], [1.55, 1.97, 7.29], [8.91, 0.68, 0.09], [10.18, 4.89, 9.82], [3.16, 8.93, 5.73], [1.47, 5.16, 1.1], [8.32, 6.49, 0.5], [4.99, 2.64, 6.55], [3.63, 6.21, 5.78], [6.17, 5.36, 4.92], [10.18, 4.0, 7.09], [8.84, 8.22, 5.27], [6.06, 7.02, 9.56], [6.6, 0.85, 8.38], [0.48, 10.48, 6.05], [3.25, 7.27, 8.35], [5.7, 9.03, 7.58], [5.02, 5.01, 7.96]], "O": [[6.18, 7.74, 1.31], [9.44, 5.69, 5.18], [4.05, 0.04, 7.49], [8.32, 9.8, 7.23], [10.16, 9.85, 8.99], [10.44, 2.43, 5.06], [1.55, 4.4, 5.6], [7.62, 6.58, 3.1], [6.88, 10.52, 2.48], [8.24, 3.53, 0.48], [3.45, 3.29, 1.74], [7.69, 2.34, 6.3], [4.72, 7.02, 3.13], [3.83, 1.88, 9.09], [0.01, 4.3, 3.33], [2.03, 5.93, 3.58], [7.65, 9.14, 10.47], [5.86, 4.95, 1.98], [9.84, 6.59, 7.79], [1.49, 1.9, 3.26], [3.98, 1.03, 3.14], [2.01, 3.24, 10.37], [2.19, 4.87, 8.25], [2.7, 0.92, 0.98], [4.72, 9.72, 9.87], [7.29, 6.76, 6.84], [8.35, 0.01, 4.59], [1.13, 0.65, 9.62], [3.78, 5.16, 10.35], [1.1, 9.19, 3.76], [3.93, 4.05, 4.38], [10.63, 2.66, 1.06], [9.59, 1.26, 7.9], [5.79, 0.45, 5.61], [0.49, 9.41, 0.92], [3.09, 1.31, 5.43]], "Si": [[3.6, 5.56, 8.67], [2.76, 7.47, 6.63], [9.04, 2.14, 1.02], [5.31, 10.46, 8.5], [6.03, 6.49, 2.35], [2.78, 5.16, 4.77], [8.58, 4.96, 10.44], [9.5, 5.06, 8.23], [2.87, 1.81, 2.32], [0.8, 5.59, 2.58], [6.34, 1.59, 6.77], [7.08, 7.62, 10.67], [2.83, 4.31, 0.61], [1.47, 9.14, 5.37], [8.87, 7.12, 2.06]]}}, "density": {"method": "The volume that VASP's r²SCAN+rVV10 gave after the learned potential's quench.", "known_error": "It was 4% from the measured density (root mean square) in 45 oxide glasses and dense films.", "g_per_cm3": 3.26}, "thermal_conductivity": {"method": "Calculated by the harmonic theory of Allen and Feldman, in r²SCAN+rVV10 without spin, by our plane-wave PAW DFT code. That relaxed the cell's atoms again at its volume, to 0.003 eV/Å, and found its force constants by perturbation theory, at 500 eV and Γ. They were interpolated to 4×4×4 wavevectors, with the long-ranged forces of the Born charges. A mode's diffusivity sums its couplings to the others by the heat flux, and we gave that sum's delta function a Gaussian's standard deviation of 1.5 meV, which is four spacings of the lower half of the modes. The modes have Bose–Einstein statistics, and the structure is frozen at every temperature. Anharmonicity, the long free paths of sound waves, any electrons' heat and a film's interfaces are left out.", "known_error": "It usually reads low, and it failed its check on films. For about 55 bulk oxide glasses at room temperature, it gave a median 0.8 of the measured value, and 0.65 to 1.1 for eight in ten. About a quarter of those were measured as diffusivities, which we multiplied by our own heat capacities. For 19 oxide and nitride films the median was 0.8 too, but that range was 0.5 to 1.6, and it predicted the changes between one laboratory's films no better than assuming none. In–Zn and In–Ga–Zn oxides read 0.45 to 0.75, and no oxide of Hf or Zr could be checked. Other temperatures are nearly unchecked, and the cold values can be much lower still, as Si₃N₄'s was at 100 K.", "at_300_k_w_per_m_k": 1.1, "along_x_y_and_z_at_300_k_w_per_m_k": [1.12, 1.06, 1.13], "by_temperature_w_per_m_k": {"100 K": 0.427, "150 K": 0.673, "200 K": 0.861, "250 K": 1.0, "300 K": 1.1, "400 K": 1.24, "500 K": 1.32, "600 K": 1.37}}, "dielectric_response": {"method": "Perturbation theory in r²SCAN+rVV10 by our DFT code, on a shifted 2×2×2 mesh, with the ions' part from the harmonic modes at Γ. One soft mode can dominate that part in a cell.", "known_error": "These weren't themselves checked against measurements. In 356 oxide cells both constants were a median 2% above those of a method in VASP, whose static constant erred by about 25% against measured oxides. That one was 1.6 to 1.8 times too high for five of nine films with much La or Zr, and only 0.4 to 0.6 of the four highest measured constants, those of Nb₂O₅, SrTa₂O₆, LaLuO₃ and a bismuth borate.", "electronic_dielectric_constant": 3.27, "static_dielectric_constant": 8.82, "mean_born_charges_e": {"Al": 2.68, "Ba": 2.71, "N": -2.26, "O": -1.94, "Si": 3.09}}, "run_times": ["r²SCAN+rVV10 relaxation, perturbation theory with a field and Allen–Feldman sums in our DFT code (104 atoms): 394 s on 16 vCPUs (AMD EPYC)."]}